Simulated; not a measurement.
{"property": "formation energy and charge levels of a defect in a 2D semiconductor or insulator", "host": "monolayer MoSe₂ (2H)", "formula": "MoSe2", "defect": "Ta on a site of Se", "symbol": "Ta_Se", "series": ["Atoms on a site of Se, in monolayer MoSe₂, with what is put in changing", "Monolayers with Ta on the site of an anion, with the host changing"], "method": "Plane-wave PAW DFT in our DFT code, on a free-standing monolayer that repeats only in its plane, with no symmetry and no vibrations. r²SCAN+rVV10 made 78 rough relaxations in a cell of 48 sites at one k-point, from different sites, remade bonds, random moves and net spins, and from the lowest neutral shapes among 120 relaxations in a learned potential. The search had no starts from the learned potential PET-MAD. In 3,051 other cases its starts gave a neutral form over 0.1 eV (4% of a typical gap) below the other first starts' in 1.0%, and such a form of another defect in 2.4%. That test covered only neutral states. r²SCAN+rVV10 relaxed the lowest few at each charge in the main cell of 108 sites at Γ, and HSE06, which has no dispersion here, relaxed the lowest few of those, and each charge's shape at the next. r²SCAN+rVV10 also tried HSE06's lowest. rev-vdW-DF2 relaxed only r²SCAN+rVV10's lowest, or failing that HSE06's. Each of these three functionals has its own lattice, which is held. Forces were brought under 0.025 eV/Å. The charges from −2 to +2 were tried. The screened hybrid is a single point on HSE06's structure. It is r²SCAN with a share of exact exchange that follows the sheet's calculated screening, from 6% at short range to 100% at long range. Spin–orbit coupling is only in the values that name it, which are single points with any moment along the normal. Each listed charge's lowest state in the main cell was tested by our DFT code's search for lower electronic states. A charged cell is corrected to a lone defect by our own form of the dielectric-slab correction (after Komsa and others, Phys. Rev. X 4, 031044), with r²SCAN+rVV10's static polarisabilities and the far atoms' potentials. The large cell has 243 sites.", "lab_check_and_known_error": "This kind missed its lab check for levels, sites and ionisation energies, and passed it for the type of doping. The levels were measured by tunnelling in Mo and W dichalcogenides on substrates, while these sheets are free, and are themselves uncertain by 0.1 to 0.35 eV. With spin–orbit shifts added, HSE06's one-electron levels missed 21 measured depths by 0.30 eV on average (14% of the gap, against a mark of 10%), mostly by being shallower, and ordered 87% of clearly different pairs rightly. Its charge transition levels missed 12 by 0.29 eV (15%), the screened hybrid's by 0.27 (14%), and both ordered only 55% rightly. HSE06 had the measured type of doping in 24 of 26 cases, and the site, shape or spin in 10 of 14, some of them measured on thicker crystals, and two hosts' ionisation energies missed by 3% on average. Before doubtful measurements were set aside those were 25 of 29, 10 of 15 and, for three hosts, 6%. No formation energy was checked against a measurement. In r²SCAN+rVV10, and mostly in Mo and W dichalcogenides, a cell about twice as large moved formation energies and levels by 0.02 eV on average (under 1% of the mean energy or gap), though a shallow carrier's can move by 0.2. In that functional VASP repeated 49 formation energies to 0.02 eV on average (0.7% of their mean size), and 99 levels to under 0.01 eV (0.3% of the gap). In 59 cases from across this kind, a search with three times the starts found an HSE06 state that was over 0.1 eV lower (4% of a typical gap) at 10 of 195 charges, by up to 0.85 eV, though at none in a Mo or W dichalcogenide.", "definitions": "A defect counts as named while its guests stay near their sites and no other atom leaves its own by most of a bond. Other defects of the same atoms, such as swaps, weren't searched in full. Charge transition levels are thermodynamic, between the lowest shapes and spins found at each charge, and include the weakly screened energy of charging a sheet in vacuum. Of the band gaps, only the screened hybrid's and G₀W₀'s have that energy too, so a level just beyond another method's edge (a negative depth) can be inside a free sheet's gap. The screened hybrid's depths can be a few tenths of an eV too large, as its gap is mostly wider than G₀W₀'s and lacks spin–orbit coupling. A substrate or a dielectric would narrow the gap, and make donors and acceptors shallower. A carrier spreads over the cell if its mean weight on the outer half of the atoms is over 60% of that on all. A charge that is only such a carrier isn't counted, and a method that doesn't hold a charge has no value for its levels. A defect that is positive at mid-gap acts as a donor, and one that is negative as an acceptor, while a neutral one may still be a deep trap. There two charges are given where a level lies within 0.1 eV, and a neutral defect's spread carrier counts as given up. The screening length is 2π times the in-plane polarisability. One-electron levels are Kohn–Sham eigenvalues above that method's valence band, aligned by the far atoms with no charge correction. They're among the ten bands on either side of the last filled one, less those that spread over the cell. Without spin or spin–orbit coupling each holds two electrons. HSE06's solid reservoirs have r²SCAN+rVV10's cells, which are scaled to its own minimum unless they hold layers, chains or molecules. In a limit that is rich in one of the host's elements, the monolayer sets the other's, and no further compound is considered. A method in which the monolayer is unstable against its elements has no such limits. Heights count from the bent sheet, and nearest atoms are in Å from the defect's middle, with z along the normal. Moments are Hirshfeld's. A small v is a vacancy.", "notes": ["At the charge +2, r²SCAN+rVV10 didn't hold a further hole at the defect.", "In HSE06 the level to the charge -2 lies well inside the conduction band, and isn't listed."], "host_values": {"lattice_constants_Å": {"HSE06": [3.281], "r²SCAN+rVV10": [3.304], "rev-vdW-DF2": [3.304]}, "bonds_in_HSE06_Å": {"Mo–Se": [2.51]}, "band_gap_eV": {"HSE06": 1.98, "screened hybrid": 2.44, "r²SCAN+rVV10": 1.57, "rev-vdW-DF2": 1.49, "r²SCAN+rVV10 with spin–orbit coupling": 1.46, "G₀W₀ from r²SCAN, on HSE06's structure": 2.18}, "valence_band_from_the_vacuum_eV": {"HSE06": -5.72, "screened hybrid": -5.99, "r²SCAN+rVV10": -5.58, "rev-vdW-DF2": -5.53, "r²SCAN+rVV10 with spin–orbit coupling": -5.48}, "static_screening_length_in_r²SCAN+rVV10_Å": 49.5, "carriers_trapped_by_the_perfect_sheet": {"about": "In the same cells and methods, the sheet with no defect was searched for a pair of holes or of electrons that traps itself, from joined atoms and broken bonds, and in HSE06 for a single carrier, from a few distortions. A positive depth means that they are lower trapped than in the band, and a negative one that the state is metastable. No barrier to trapping was calculated, and none of this was checked against a measurement.", "states": [{"carriers": "an electron", "structure_in_HSE06": "No bond is made or broken. The largest moment is 0.53 μB, on Mo.", "transition": "(0/-1)", "below_the_conduction_band_eV": {"HSE06": -0.29, "screened hybrid": -0.07}}]}, "formation_energy_eV_per_formula_unit": {"HSE06": -2.31, "r²SCAN+rVV10": -2.05, "rev-vdW-DF2": -1.85}}, "formation_energy_when_neutral_eV": {"from bcc Ta and solid Se (P3_121)": {"HSE06": 4.63, "r²SCAN+rVV10": 4.74, "rev-vdW-DF2": 4.5, "r²SCAN+rVV10 in the large cell": 4.74}, "on the two limits": "They are lower bounds, since a guest's own compounds with the host's elements may form first, which can raise them by several eV.", "Mo-rich, with Ta from bcc Ta": {"HSE06": 3.48, "r²SCAN+rVV10": 3.71, "rev-vdW-DF2": 3.57}, "Se-rich, with Ta from bcc Ta": {"HSE06": 4.63, "r²SCAN+rVV10": 4.74, "rev-vdW-DF2": 4.5}}, "charge_with_the_Fermi_level_at_mid_gap": {"HSE06": "+1", "screened hybrid": "+1", "r²SCAN+rVV10": "+1", "rev-vdW-DF2": "+1"}, "charges_stable_within_the_gap": {"HSE06": [1, 0, -1], "screened hybrid": [1, 0, -1]}, "charge_transition_levels": [{"transition": "(+1/0)", "from_the_vacuum_eV": {"HSE06": -4.56, "screened hybrid": -4.58, "r²SCAN+rVV10": -4.66, "rev-vdW-DF2": -4.68, "r²SCAN+rVV10 with spin–orbit coupling": -4.67, "r²SCAN+rVV10 in the large cell": -4.65}, "above_the_valence_band_eV": {"HSE06": 1.16, "screened hybrid": 1.41, "r²SCAN+rVV10": 0.92, "rev-vdW-DF2": 0.86, "r²SCAN+rVV10 with spin–orbit coupling": 0.81, "r²SCAN+rVV10 in the large cell": 0.93}, "below_the_conduction_band_eV": {"HSE06": 0.82, "screened hybrid": 1.03, "r²SCAN+rVV10": 0.65, "rev-vdW-DF2": 0.64, "r²SCAN+rVV10 with spin–orbit coupling": 0.65, "r²SCAN+rVV10 in the large cell": 0.64}}, {"transition": "(0/-1)", "from_the_vacuum_eV": {"HSE06": -4.05, "screened hybrid": -3.95, "r²SCAN+rVV10": -4.07, "rev-vdW-DF2": -4.09, "r²SCAN+rVV10 with spin–orbit coupling": -4.07, "r²SCAN+rVV10 in the large cell": -4.09}, "above_the_valence_band_eV": {"HSE06": 1.67, "screened hybrid": 2.03, "r²SCAN+rVV10": 1.51, "rev-vdW-DF2": 1.44, "r²SCAN+rVV10 with spin–orbit coupling": 1.41, "r²SCAN+rVV10 in the large cell": 1.49}, "below_the_conduction_band_eV": {"HSE06": 0.3, "screened hybrid": 0.4, "r²SCAN+rVV10": 0.06, "rev-vdW-DF2": 0.05, "r²SCAN+rVV10 with spin–orbit coupling": 0.05, "r²SCAN+rVV10 in the large cell": 0.08}}], "agreement_of_the_methods": "HSE06, r²SCAN+rVV10 and rev-vdW-DF2 agree on the sign of the formation energy from the elements, and span 0.24 eV, or 5% of the largest. HSE06, screened hybrid, r²SCAN+rVV10 and rev-vdW-DF2 agree on its charge at mid-gap. From the vacuum, the 4 functionals' (+1/0) levels span 0.12 eV, or 6% of HSE06's gap. From the vacuum, the 4 functionals' (0/-1) levels span 0.14 eV, or 7% of HSE06's gap.", "states": [{"charge": 1, "method": "HSE06", "net_spin_μB": 0, "structure": "One Ta lies 0.05 Å outwards and 0.11 Å sideways from a site of Se, with 3 Mo at 2.55 (×2) and 2.60 Å and 6 Se at 3.06 (×2), 3.16 (×2) and 3.25 (×2) Å.", "Bader_charges_e": ["Ta +0.97"], "one_electron_levels_in_the_gap_eV": {"HSE06": ["1.78 (×2): empty, 44% on Mo, 29% on Se, 26% on Ta"], "r²SCAN+rVV10 with spin–orbit coupling": ["1.19 (×2): empty", "1.31 (×2): empty"]}, "charge_correction_eV": 0.76, "nearest_atoms": ["Ta 0.00 0.00 1.57", "Mo -0.09 -1.79 -0.24", "Mo 1.51 0.97 -0.24", "Mo -1.66 0.96 -0.19", "Se 1.50 -2.67 1.56", "Se 3.06 0.04 1.56", "Se -1.66 2.80 1.56", "Se -3.26 0.03 1.56", "Se 1.47 2.80 1.54", "Se -1.69 -2.68 1.54", "Se -0.09 0.05 -1.95"]}, {"charge": 0, "method": "HSE06", "net_spin_μB": 1, "structure": "One Ta lies 0.55 Å sideways from a site of Se, with 4 Mo at 2.53 (×2), 2.80 and 3.59 Å and 5 Se at 2.72 (×2), 3.32 (×2) and 3.35 Å.", "largest_moments_μB": ["Mo 0.23", "Mo 0.23", "Ta 0.23", "Mo 0.08", "Mo 0.08", "Mo -0.07", "Mo 0.06"], "Bader_charges_e": ["Ta +0.93"], "one_electron_levels_in_the_gap_eV": {"HSE06": ["0.12: up, filled, 65% on Mo, 26% on Se, 9% on Ta", "1.03: up, filled, 56% on Mo, 26% on Se, 18% on Ta", "1.82: up, empty, 67% on Mo, 21% on Se, 12% on Ta", "0.16: down, filled, 64% on Mo, 27% on Se, 9% on Ta", "1.79: down, empty, 57% on Mo, 29% on Se, 15% on Ta"], "r²SCAN+rVV10 with spin–orbit coupling": ["0.10 (×2): filled", "0.98: filled", "1.31: empty", "1.34: empty"]}, "nearest_atoms": ["Ta 0.00 0.00 1.52", "Mo 0.00 -2.30 -0.08", "Mo -1.79 0.41 -0.23", "Mo 1.79 0.41 -0.23", "Se 1.60 2.19 1.61", "Se -1.60 2.19 1.61", "Se -1.62 -3.25 1.60", "Se 1.62 -3.25 1.60", "Se 3.27 -0.56 1.55", "Se -3.27 -0.56 1.55", "Se 0.00 -0.48 -1.80", "Mo 0.00 3.23 -0.05"], "next_states_found": [{"higher_by_eV": {"HSE06": 0.01}, "net_spin_μB": 1, "structure": "One Ta lies 0.05 Å outwards and 0.18 Å sideways from a site of Se, with 3 Mo at 2.53 (×2) and 2.66 Å and 6 Se at 2.96 (×2), 3.19 (×2) and 3.32 (×2) Å."}]}, {"charge": -1, "method": "HSE06", "net_spin_μB": 0, "structure": "One Ta lies 0.38 Å inwards and 0.64 Å sideways from a site of Se, with 4 Mo at 2.48 (×2), 2.77 and 3.40 Å and 5 Se at 2.70, 2.73, 2.79 and 3.48 (×2) Å.", "Bader_charges_e": ["Ta +1.01"], "one_electron_levels_in_the_gap_eV": {"HSE06": ["0.00: filled, 59% on Mo, 34% on Se, 7% on Ta", "0.20: filled, 54% on Mo, 35% on Se, 10% on Ta", "0.83: filled, 64% on Mo, 26% on Se, 10% on Ta", "1.81: empty, 68% on Mo, 19% on Se, 13% on Ta"], "r²SCAN+rVV10 with spin–orbit coupling": ["0.04 (×2): filled", "0.16 (×2): filled", "0.78 (×2): filled", "1.33 (×2): empty"]}, "charge_correction_eV": 0.67, "nearest_atoms": ["Ta 0.00 0.00 1.22", "Mo -2.01 0.32 -0.20", "Mo 2.01 0.35 -0.20", "Mo 0.01 -2.48 -0.03", "Se -1.62 2.12 1.62", "Se 1.65 2.14 1.63", "Se 0.01 -0.49 -1.53", "Se 1.66 -3.34 1.63", "Se -1.65 -3.34 1.63", "Se 3.40 -0.65 1.59", "Se -3.39 -0.65 1.60", "Mo 0.02 3.17 0.00"], "next_states_found": [{"higher_by_eV": {"HSE06": 0.22}, "net_spin_μB": 2, "structure": "One Ta lies 0.11 Å inwards and 0.49 Å sideways from a site of Se, with 4 Mo at 2.52 (×2), 2.76 and 3.75 Å and 5 Se at 2.74 (×2), 3.25 and 3.35 (×2) Å."}]}], "lowest_neutral_shapes_of_the_search": [{"method": "r²SCAN+rVV10, roughly, in the small cell", "above_the_lowest_eV": 0.0, "net_spin_μB": 1, "structure": "One Ta lies 0.56 Å sideways from a site of Se, with 4 Mo at 2.54 (×2), 2.82 and 3.62 Å and 5 Se at 2.74 (×2), 3.31 (×2) and 3.41 Å."}, {"method": "r²SCAN+rVV10, roughly, in the small cell", "above_the_lowest_eV": 0.06, "net_spin_μB": 1, "structure": "One Ta lies 0.07 Å outwards from a site of Se, with 3 Mo at 2.59 Å and 6 Se at 3.16 (×2), 3.19 (×2) and 3.23 (×2) Å."}, {"method": "r²SCAN+rVV10, roughly, in the small cell", "above_the_lowest_eV": 1.55, "net_spin_μB": 1, "structure": "One Mo lies 0.07 Å from the sheet's middle plane, in a hollow, with 2 Mo at 2.48 and 2.50 Å, 6 Se at 2.50 (×2), 2.55, 2.59 and 2.67 (×2) Å and 1 Ta at 2.64 Å. One Ta lies 0.68 Å along the normal and 1.02 Å sideways from a site of Mo, with 4 Se at 2.45, 2.72, 2.87 and 3.39 Å and 5 Mo at 2.62, 2.64, 2.72, 3.41 and 3.72 Å. From it, that site's other neighbours are 2 Se at 3.51 and 3.72 Å. A site of Se is empty, and around it Mo–Mo is 3.45 Å, against 3.30 Å in the perfect sheet. Those two sites are 2.53 Å apart. Of the host's atoms, these have drawn together: Mo–Mo from 3.30 to 2.94 Å."}, {"method": "r²SCAN+rVV10, roughly, in the small cell", "above_the_lowest_eV": 1.73, "net_spin_μB": 1, "structure": "One Mo lies 0.94 Å along the normal and 1.01 Å sideways from a site of Mo, with 5 Se at 2.39, 2.45, 2.60, 2.81 and 2.85 Å, 1 Ta at 2.48 Å and 3 Mo at 2.65, 2.84 and 3.39 Å. From it, that site's other neighbours are 1 Se at 4.54 Å. One Ta lies 0.98 Å along the normal and 1.00 Å sideways from a site of Mo, with 5 Mo at 2.48, 2.73, 2.88, 3.47 and 3.80 Å and 4 Se at 2.52, 2.64 (×2) and 2.71 Å. A site of Se is empty, and around it Mo–Mo is 2.95 Å, against 3.30 Å in the perfect sheet. Those two sites are 2.53 Å apart. Of the host's atoms, these have drawn together: Mo–Mo from 3.30 to 2.95 Å. The sheet bends by 0.2 Å across the cell."}], "run_times": ["r²SCAN+rVV10 single point in our DFT code (48 atoms): 16 s on 4 vCPUs (AMD EPYC).", "r²SCAN+rVV10 rough relaxations of the search, up to eight in turn, in our DFT code, 18 runs (48 atoms): 90 to 3,801 s each on 4 vCPUs (AMD EPYC 9755).", "relaxations with a learned potential, and not DFT (48 atoms): 3 s on one shared H100.", "r²SCAN+rVV10 single point in our DFT code, 6 runs (108 atoms): 37 to 191 s each on 16 vCPUs (AMD EPYC, AMD EPYC 9755, Intel Xeon 6975P-C).", "r²SCAN+rVV10 relaxation in our DFT code, 9 runs (108 atoms): 114 to 397 s each on 16 vCPUs (AMD EPYC 9755).", "HSE06 single point in our DFT code (108 atoms): 18 s on one H200.", "HSE06 relaxation in our DFT code, 12 runs (108 atoms): 15 to 130 s each on one H100.", "HSE06 search for a lower electronic state in our DFT code, 5 runs (108 atoms): 48 to 104 s each on one H100.", "r²SCAN+rVV10 search for a lower electronic state in our DFT code, 5 runs (108 atoms): 515 to 1,069 s each on 16 vCPUs (AMD EPYC 9755, Intel Xeon 6975P-C).", "screened hybrid single point in our DFT code (108 atoms): 23 s on one H200.", "screened hybrid single point with a search for a lower electronic state in our DFT code, 4 runs (108 atoms): 46 to 143 s each on one H100.", "rev-vdW-DF2 single point in our DFT code (108 atoms): 30 s on 16 vCPUs (AMD EPYC).", "rev-vdW-DF2 relaxation with a search for a lower electronic state in our DFT code, 4 runs (108 atoms): 109 to 447 s each on 16 vCPUs (AMD EPYC 9755).", "r²SCAN+rVV10 spin–orbit single point in our DFT code (108 atoms): 14 s on one H200.", "r²SCAN+rVV10 spin–orbit single point with a search for a lower electronic state in our DFT code, 4 runs (108 atoms): 21 to 50 s each on one H100.", "r²SCAN+rVV10 single point in our DFT code (243 atoms): 17 s on one H200.", "r²SCAN+rVV10 relaxation in our DFT code, 4 runs (243 atoms): 23 to 38 s each on one H100."]}